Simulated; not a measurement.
{"formula": "K4NaU3O12", "space_group": "Im-3m", "property": "Bader charges", "method": {"name": "r²SCAN, with Bader's analysis of the density", "program": "our DFT code", "known_error": "In our tests on over 100 crystals, our DFT code's and VASP's mean charges of an element differed by 0.01 e in the median, and by about 0.3 e at most, in perchlorates, where our DFT code's match a calculation with all the electrons."}, "notes": ["Sites are numbered by element in the order of the structure's list, and are given only where an element's atoms differ by 0.05 e or more.", "A Bader charge is not an oxidation state: in a salt it's usually smaller, and in an alloy it also counts how the atoms share the space.", "Our own script averages the atoms' charges, and gives any maximum of the density on a bond between two like atoms of a non-metal or metalloid to those atoms.", "Electrons between the atoms, as in an electride, count as an atom's unless the density has a maximum there.", "The values leave out spin–orbit coupling.", "The remaining notes are on the crystal's structure and ground state.", "Without a U, r²SCAN can turn an insulating oxide or halide with moments into a metal.", "r²SCAN can give a metal moments that are too large, or that the real one lacks, and can choose the wrong order."], "caution": "The crystal's structure or ground state is in some doubt; see the notes after the results.", "values": {"mean_charges_e": {"K": 0.87, "Na": 0.89, "U": 2.98, "O": -1.11}, "charges_of_unlike_sites_e": {"O1": -1.16, "O2": -1.06}, "mean_basin_volumes_Å3": {"K": 19.2, "Na": 8.6, "U": 14.1, "O": 16.2}}, "structure": {"cell": {"a": 8.639}, "sites": [["K", "8c", 0.25, 0.25, 0.25], ["Na", "2a", 0, 0, 0], ["U", "6b", 0, 0.5, 0.5], ["O", "12d", 0.25, 0, 0.5], ["O", "12e", 0.2801, 0, 0]], "relaxed_in": "r²SCAN", "starting_structure": "a calculated one from the Alexandria database"}, "ground_state": {"method": "r²SCAN", "program": "our DFT code", "energy_above_hull_meV_per_atom": 24, "magnetic_order": "ferromagnetic", "kind_of_order_is_decided_in_this_method": false}, "notes_on_the_results": {"notes": ["The remaining notes are on the crystal's structure and ground state.", "The magnetic order is undecided, since the lowest states are too close to rank with confidence.", "The ground state's Fermi level lies less than 0.1 eV below a gap of about 2.3 eV, with 1 hole between them for every 20 atoms. A functional without exact exchange, or a high symmetry, can spread out a carrier that the real crystal traps.", "The moments vanish in a run with spin–orbit coupling, so the magnetic order that is given may exist only without it."]}, "run_times": {"this_property": ["Our DFT code, r²SCAN single point with Bader charges (20 atoms, 7×7×7 k-mesh, spin-polarised): 14 s on 16 vCPUs (AMD EPYC)."]}}